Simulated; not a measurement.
{"subject": "A step of wet etching: the Ge–Ge bond of GeH₂(GeH₃)–GeH₃, attacked in water by H₂SO₅, as an oxidant, with 3 further water molecules", "context": "The cluster is a free molecule that stands for one site of germanium, with no lattice to hold it. The etchant is met in sulfuric acid with H₂O₂. Clusters and etchants are crossed systematically, so this needn't be a workable etch, and one step's rate isn't a film's etch rate.", "cluster_smiles": "[GeH3][GeH2:1][GeH3:2]", "etchant_smiles": "[OH:3][O:4]S(O)(=O)=O", "numbered_atoms": "1 is the centre, 2 leaves it, and 3 or an atom like it attacks, and parts from 4. Protons on N, O, S and halogens are free to move, so the names are of the starting forms.", "total_charge": 0, "method": {"search": "A learned potential (OrbMol-v2), with a correction for the solvent that we fitted to DFT, searched at random for the complexes, intermediates and saddles, with protons passing directly or by way of the other molecules. It kept only paths on which the named etchant breaks the named bond, though a water may bind the centre too, and which leave the cluster's other bonds whole. So an attack by another of the molecules, on another bond or on a capping group may be faster. Most of that search ran on a quicker network that we taught to copy the potential, which then refined the lowest. All structures are closed shells, so no path by way of radicals, or of the solid's own electrons and holes, was searched.", "structures_and_vibrations": "B3LYP-D4 in PySCF, in a C-PCM continuum of water with SMD's radii (but at least 2 Å for metals), then converged the lowest candidates, followed each saddle downhill to both its ends by relaxations in short steps, and gave the vibrations, by differences of its forces. Its basis is def2-SVP on H to F, and def2-TZVP on heavier atoms without the main groups' f functions, with diffuse functions on N, chalcogens and halogens. Every structure, vibration and energy here is from DFT or beyond. ", "energies": "Final energies are single points by PySCF, in the def2-TZVPD basis with density fitting, in SMD's continuum of water at 25 °C, with SMD18's radii for Br and I and at least 2 Å for each metal. Elements past Kr have def2's scalar-relativistic core potentials, and there is no other relativity, no spin–orbit coupling and no counterpoise correction. The second continuum is C-PCM, with 1.2 times the van der Waals radii (1.32 Å for H, and at least 2.4 Å for metals) and no surface tensions. The values in a vacuum are on the same structures. There most ions with two or more negative charges don't bind their last electrons, which only the basis holds in. CCSD(T) is a composite estimate of its basis limit in a vacuum, with ωB97M-V's solvation energy added: Hartree–Fock in quadruple zeta, MP2's correlation extrapolated from triple and quadruple zeta (both by PySCF), and Psi4's DLPNO-CCSD(T) less its local MP2 in triple zeta, with its normal cut-offs, but for a tight one on pairs and looser ones on triples. The bases are jun-cc-pV(n+d)Z for H, B to F and Al to Cl, cc-pwCVnZ for the d block, and aug-cc-pwCVnZ less its highest diffuse shell for the heavier p block, with core potentials from Cu on. The d block's outer cores and the heavier p block's d shells are correlated, and other cores are frozen. On 14 small reactions of ours, the local approximation was 0.014 eV (0.6% of their mean size) from canonical CCSD(T) on average, and at most 0.04 eV (3%), and bound every complex a little too weakly. ωB97M-V was repeated in def2-QZVPPD, as a check of the basis. Psi4 repeated ωB97M-V as a second code, with PCMSolver's IEF-PCM on the same spheres, in the median of five tilings. It began from PySCF's orbitals in a small basis, and took from PySCF SMD's surface tensions and any core potentials' integrals.", "charges_and_bond_orders": "Charges, Wiberg's bond orders (both in intrinsic atomic orbitals) and frontier levels are ωB97M-V's in SMD. Atoms are numbered by their lines in that point's own structure, and angles are in degrees.", "free_energies": "A free energy adds to each method's energy the zero-point and thermal terms of a rigid rotor and harmonic oscillator, with Grimme's free-rotor entropy for soft modes, at 1 mol/L. Each state is the lowest arrangement that was found for it, with no symmetry number or entropy of conformers, so values are for one bond. Changes of conformer and of hydrogen bonds, the moves of protons away from an intermediate's centre or within the reactants' and products' complexes, and a metal's uptake of water are all taken to be fast.", "barriers_and_rates": "The barrier is the largest rise in free energy along the path, from the separate reactants, their complex, or any intermediate that is reached before that rise's top. B3LYP-D4, with estimated thermal terms, judges which minima off the path are so reached. But where such a minimum seemed deep enough to raise the barrier, and its way in lay within about 30 kJ/mol of that top, ωB97M-V at 25 °C settles it for all methods. Every method's barrier is along the path that is lowest by ωB97M-V, which needn't be its own lowest. Rates are Eyring's, with no tunnelling or recrossing. The continuum is that of pure water at 25 °C at every temperature, which is a rough stand-in for a hot or concentrated bath, and its own entropy is counted in the energy. Bringing molecules together costs a gas's entropy here, so a barrier from the separate reactants probably grows too fast with temperature, by roughly 15 kJ/mol in 100 K, and these rates give no reliable activation energy."}, "known_errors": "These calculations missed their check against measurements, in every method. On 31 measured rates of molecules in water, ωB97M-V's barriers are 13 kJ/mol (17%) off on average, which is over a hundredfold in rate. It orders 49 of 53 clearly different pairs of molecules' rates rightly, but its differences are about as far off as the measured ones are large. Against 19 etch rates of Si, Ge and their compounds, each taken as one site's barrier, it's 27 kJ/mol (30%) off, and orders only 16 of 21 clear pairs rightly, so it doesn't predict selectivities. Its 22 activation energies are 30 kJ/mol (51%) too low on average. No molecule tested an oxidation, fluoride's attack on Si, or any bond of Si or Ge but Si–O, and nothing tested HfO₂, ZrO₂, a low-k film or any III–V compound but AlN. For bonds of Ge, ωB97M-V rightly makes SiGe slower than Si in TMAH, but with a barrier 40 kJ/mol (46%) too high. That of Ge in H₂O₂ is 57 (83%) too high, which wrongly makes it slower than Si there, though it really etches far faster. In our oxidations by peroxides, ωB97M-V is on average 14 kJ/mol (about 12% of the barrier) above CCSD(T) at 100 highest saddles whose O–O is over 1.7 Å, by up to 49, but on average level with it at 292 shorter ones. So a barrier with a long O–O is probably too high, and its choice between two mechanisms with unlike O–O lengths is unreliable. The products' complex is the lowest oxidised form that was found, which may lie further steps beyond the last saddle. In our own tests, three new searches in place of the one, with an earlier and less thorough way of following them up, moved 102 barriers by 4 kJ/mol (6%) on average, 13 of them by over 10, and by at most 26. Converging and vibrating the structures again in a triple-zeta basis on every atom moved 21 smaller cases' barriers by 1.2 kJ/mol (1.4%) on average, and by at most 4. The forces leave out the grid's response. Adding it, on a finer grid, moved 34 structures' free energies by 0.3 kJ/mol on average (0.4% of a typical barrier), and by at most 3.", "separate_reactants": {"about": "The zero of every level is the cluster alone at 1 mol/L, and the etchant together with its waters at 1 mol/L, each in the continuum. That leaves out the coming together of HSO₅⁻ and H₃O⁺ from a dilute bath, whose free energy is +20 kJ/mol by ωB97M-V at 1 mol/L, from three waters round each.", "cluster": {"centre": "Ge2", "centre's_charge": 0.15, "centre's_neighbours": [{"atoms": "Ge2–Ge3", "group": "GeH₃, which leaves", "length_ang": 2.437, "bond_order": 0.99, "charge": 0.28}, {"atoms": "Ge2–Ge1", "group": "GeH₃", "length_ang": 2.437, "bond_order": 0.99, "charge": 0.28, "angle_from_the_leaving_atom": 111}, {"atoms": "Ge2–H7", "group": "H", "length_ang": 1.546, "bond_order": 0.97, "charge": -0.08, "angle_from_the_leaving_atom": 110}, {"atoms": "Ge2–H8", "group": "H", "length_ang": 1.546, "bond_order": 0.97, "charge": -0.08, "angle_from_the_leaving_atom": 110}], "highest_filled_eV": -9.348, "lowest_empty_eV": 1.337}, "etchant_with_its_waters": {"molecules": "HSO₅⁻ + H₃O⁺ + 2 H₂O", "highest_filled_eV": -10.793}}, "mechanism": "oxidation in one step", "lowest_path_found": [{"point": "the reactants' complex", "molecules": "HSO₅⁻ + Ge₃H₈ + H₃O⁺ + 2 H₂O", "free_energy_at_25_C_kJ_per_mol": {"ωB97M-V": 26.2, "PBE0-D3(BJ)": 27.5, "r²SCAN-D4": 28.9, "LC-ωPBE-D3(BJ)": 25.2, "ωB97M-V in C-PCM": 31.5}, "energy_without_thermal_terms_by_ωB97M-V_kJ_per_mol": -23.6, "centre": "Ge2", "centre's_charge": 0.14, "centre's_neighbours": [{"atoms": "Ge2–Ge3", "group": "GeH₃, which leaves", "length_ang": 2.441, "bond_order": 0.99, "charge": 0.27}, {"atoms": "Ge2–Ge1", "group": "GeH₃", "length_ang": 2.44, "bond_order": 0.99, "charge": 0.27, "angle_from_the_leaving_atom": 112}, {"atoms": "Ge2–H16", "group": "H", "length_ang": 1.544, "bond_order": 0.97, "charge": -0.08, "angle_from_the_leaving_atom": 110}, {"atoms": "Ge2–H17", "group": "H", "length_ang": 1.547, "bond_order": 0.97, "charge": -0.08, "angle_from_the_leaving_atom": 109}], "imaginary_modes_counted_as_real_per_cm": ["46i", "20i"]}, {"point": "saddle 1", "what": "Between the two ends of its descents, Ge2–O4 forms, Ge3–O4 forms, Ge2–Ge3 breaks and O4–O5 breaks.", "unstable_mode_per_cm": "501i", "that_mode_mostly_changes": ["O4–O5", "Ge2–O4", "Ge3–O4"], "free_energy_at_25_C_kJ_per_mol": {"ωB97M-V": 146.9, "PBE0-D3(BJ)": 118.2, "r²SCAN-D4": 85.5, "LC-ωPBE-D3(BJ)": 168.1, "ωB97M-V in C-PCM": 163.7}, "energy_without_thermal_terms_by_ωB97M-V_kJ_per_mol": 96.7, "centre": "Ge2", "centre's_charge": 0.21, "centre's_neighbours": [{"atoms": "Ge2–Ge3", "group": "GeH₃(O), which leaves", "length_ang": 2.573, "bond_order": 0.75, "charge": 0.37}, {"atoms": "Ge2–Ge1", "group": "GeH₃", "length_ang": 2.463, "bond_order": 0.93, "charge": 0.28, "angle_from_the_leaving_atom": 96}, {"atoms": "Ge2–O4", "group": "OH(Ge)(O)", "length_ang": 2.474, "bond_order": 0.2, "charge": -0.4, "hydrogen_bonds_accepted": 0, "angle_from_the_leaving_atom": 59}, {"atoms": "Ge2–H16", "group": "H", "length_ang": 1.533, "bond_order": 0.96, "charge": -0.07, "angle_from_the_leaving_atom": 114}, {"atoms": "Ge2–H17", "group": "H", "length_ang": 1.539, "bond_order": 0.96, "charge": -0.06, "angle_from_the_leaving_atom": 117}], "other_changing_bonds": [{"atoms": "Ge3–O4", "length_ang": 2.477, "bond_order": 0.18}, {"atoms": "O4–O5", "length_ang": 1.766, "bond_order": 0.65}]}, {"point": "the products' complex", "molecules": "Ge₂H₅SO₄⁻ + GeH₄O + H₃O⁺ + 2 H₂O", "free_energy_at_25_C_kJ_per_mol": {"ωB97M-V": -353.3, "PBE0-D3(BJ)": -341.4, "r²SCAN-D4": -339.7, "LC-ωPBE-D3(BJ)": -358.4, "ωB97M-V in C-PCM": -342.2}, "energy_without_thermal_terms_by_ωB97M-V_kJ_per_mol": -410.1, "centre": "Ge2", "centre's_charge": 0.67, "centre's_neighbours": [{"atoms": "Ge2–Ge3", "group": "GeH₃(O), which leaves", "length_ang": 5.158, "bond_order": 0, "charge": 0.83}, {"atoms": "Ge2–Ge1", "group": "GeH₃", "length_ang": 2.436, "bond_order": 0.97, "charge": 0.28}, {"atoms": "Ge2–O8", "group": "O(S)", "length_ang": 1.893, "bond_order": 0.6, "charge": -0.89, "hydrogen_bonds_accepted": 1}, {"atoms": "Ge2–H16", "group": "H", "length_ang": 1.534, "bond_order": 0.95, "charge": -0.07}, {"atoms": "Ge2–H17", "group": "H", "length_ang": 1.537, "bond_order": 0.95, "charge": -0.08}]}], "barrier": {"at_25_C_kJ_per_mol": {"ωB97M-V": 146.9, "PBE0-D3(BJ)": 118.2, "r²SCAN-D4": 85.5, "LC-ωPBE-D3(BJ)": 168.1, "ωB97M-V in C-PCM": 163.7}, "range_over_the_methods_kJ_per_mol": 82.6, "that_range_as_percent_of_ωB97M-V's_barrier": 56, "by_ωB97M-V_it_runs": "from the separate reactants to saddle 1", "its_parts_by_ωB97M-V_kJ_per_mol": {"energy_in_a_vacuum": 83.8, "the_continuum": 12.9, "zero_point_energy": -1.1, "thermal_enthalpy": 2.9, "minus_T_times_entropy": 48.3}, "the_same_rise_by_the_structures'_B3LYP-D4_kJ_per_mol": 112.7, "the_same_rise_in_repeats_kJ_per_mol": {"ωB97M-V/def2-QZVPPD": 149.5, "ωB97M-V by Psi4": 146.0}}, "rates": [{"celsius": 25, "barrier_by_ωB97M-V_kJ_per_mol": 146.9, "log10_of_the_rate_per_second_with_1_mol_per_L_of_etchant_with_its_parts_together": {"ωB97M-V": -12.9, "PBE0-D3(BJ)": -7.9, "r²SCAN-D4": -2.2, "LC-ωPBE-D3(BJ)": -16.7, "ωB97M-V in C-PCM": -15.9}}, {"celsius": 80, "barrier_by_ωB97M-V_kJ_per_mol": 156.4, "log10_of_the_rate_per_second_with_1_mol_per_L_of_etchant_with_its_parts_together": {"ωB97M-V": -10.3, "PBE0-D3(BJ)": -6.0, "r²SCAN-D4": -1.2, "LC-ωPBE-D3(BJ)": -13.4, "ωB97M-V in C-PCM": -12.8}}, {"celsius": 130, "barrier_by_ωB97M-V_kJ_per_mol": 164.9, "log10_of_the_rate_per_second_with_1_mol_per_L_of_etchant_with_its_parts_together": {"ωB97M-V": -8.4, "PBE0-D3(BJ)": -4.7, "r²SCAN-D4": -0.5, "LC-ωPBE-D3(BJ)": -11.2, "ωB97M-V in C-PCM": -10.6}}], "net_reaction": {"about": "That bond's reaction with the neutral reagent, between separate molecules in the continuum with no explicit water, each at 1 mol/L but for water, which is pure. The path's own products may differ from these, as by taking up water. Against eight measured equilibria, ωB97M-V's net reactions are 28 kJ/mol (109%) too favourable for the four in which HF replaces a borate's OH, and 6 (47%) off on average for the rest.", "smiles": "O=S(=O)(O)OO + [GeH3][GeH2][GeH3] >> O=S(=O)(O)O + [GeH3][O][GeH2][GeH3]", "free_energy_at_25_C_kJ_per_mol": {"ωB97M-V": -363.7, "PBE0-D3(BJ)": -347.2, "r²SCAN-D4": -349.1, "LC-ωPBE-D3(BJ)": -365.4, "CCSD(T)": -367.3, "ωB97M-V in C-PCM": -356.2}, "energy_without_thermal_terms_by_ωB97M-V_kJ_per_mol": -366.1}, "starts_in_the_search": 7202, "doubts": ["Some of these results are doubtful; see the notes after them."], "series": ["Ge–GeH₃, with H or GeH₃ on the centre, in which what changes is the number of GeH₃ groups on the centre", "Ge(GeH₃)–GeH₃, with H or OH on the centre, in which what changes is the number of OH groups on the centre", "Ge(GeH₃)–GeH₃, with H or F on the centre, in which what changes is the number of F groups on the centre", "MH₂ with two M′H₃ groups, one of which leaves, in which what changes is the elements M and M′", "GeH₂(GeH₃)–GeH₃ with each etchant"], "structures_ang": {"the separate cluster": ["Ge 0.078 -1.775 1.013", "Ge -0.942 0.286 0.205", "Ge 0.616 1.564 -1.163", "H 1.325 -1.458 1.865", "H -0.905 -2.591 1.881", "H 0.518 -2.656 -0.175", "H -2.202 -0.053 -0.624", "H -1.400 1.145 1.406", "H -0.028 2.865 -1.689", "H 1.074 0.728 -2.376", "H 1.867 1.945 -0.344"], "the reactants' complex": ["Ge 1.576 0.098 -1.947", "Ge 2.975 -0.276 0.017", "Ge 2.781 1.540 1.636", "O -0.174 -0.883 1.910", "O -0.243 0.244 1.020", "S -1.460 1.276 1.476", "O -1.094 1.830 2.757", "O -2.672 0.454 1.521", "O -1.400 2.187 0.346", "O -0.964 -2.593 -0.080", "O -2.246 0.889 -2.092", "O -2.983 -1.048 -0.616", "H 2.409 -0.010 -3.244", "H 0.944 1.504 -1.909", "H 0.432 -0.931 -2.044", "H 2.602 -1.623 0.675", "H 4.448 -0.397 -0.438", "H 2.159 1.055 2.960", "H 1.906 2.678 1.073", "H 4.173 2.132 1.954", "H -0.468 -1.608 1.296", "H -2.996 -0.525 0.245", "H -1.142 -3.535 0.077", "H -0.268 -2.564 -0.760", "H -1.465 0.686 -2.633", "H -1.913 1.477 -1.381", "H -2.691 -0.345 -1.321", "H -2.223 -1.714 -0.499"], "saddle 1": ["Ge -0.377 -3.618 -0.698", "Ge -0.693 -1.523 0.558", "Ge -2.257 -0.404 -1.150", "O -1.634 0.728 0.963", "O -1.702 2.289 1.786", "S -0.245 2.885 1.714", "O 0.132 2.946 0.292", "O 0.644 2.012 2.480", "O -0.429 4.202 2.308", "O 2.047 1.549 -0.764", "O 2.859 0.701 1.494", "O 1.284 -0.227 -2.469", "H 0.269 -3.283 -2.058", "H -1.735 -4.303 -0.940", "H 0.551 -4.568 0.089", "H 0.665 -0.825 0.701", "H -1.283 -1.855 1.941", "H -2.327 -1.574 -2.167", "H -1.568 0.795 -1.816", "H -3.688 -0.091 -0.691", "H -2.338 0.382 1.549", "H 2.456 1.112 0.076", "H 1.258 2.079 -0.410", "H 1.712 0.823 -1.403", "H 2.747 -0.257 1.602", "H 2.092 1.106 1.964", "H 0.428 0.030 -2.851", "H 1.131 -1.111 -2.097"], "the products' complex": ["Ge -2.818 -2.700 0.039", "Ge -0.953 -2.190 1.522", "Ge 3.285 0.736 1.236", "O 2.182 -0.234 0.126", "O -2.218 0.750 2.224", "S -1.314 0.833 1.086", "O -0.399 1.973 1.142", "O -0.359 -0.428 1.167", "O -2.015 0.734 -0.200", "O 1.479 0.849 -2.050", "O 0.734 3.107 -1.075", "O -0.827 -0.190 -2.475", "H -2.366 -2.549 -1.422", "H -4.003 -1.771 0.337", "H -3.221 -4.162 0.308", "H 0.360 -2.927 1.228", "H -1.269 -2.161 3.025", "H 2.891 0.358 2.670", "H 4.693 0.272 0.848", "H 3.049 2.222 0.928", "H 1.289 -0.338 0.530", "H -0.856 -1.160 -2.455", "H 1.831 0.385 -1.188", "H 1.209 1.790 -1.741", "H 0.264 2.763 -0.276", "H 0.057 3.557 -1.603", "H -1.298 0.099 -1.655", "H 0.593 0.381 -2.275"]}, "notes_on_the_results": {"doubts": ["The structures' own method gives a barrier 34 kJ/mol lower, so ωB97M-V's own saddle may lie elsewhere."]}, "run_times": ["search by a learned potential (OrbMol-v2) plus a model of solvation (28 atoms): 577 s on 32 vCPUs (AMD EPYC).", "convergence of saddles, with the descents to their ends, by B3LYP-D4 in C-PCM water, in PySCF (28 atoms): 1,799 s on 16 vCPUs (Intel Xeon).", "relaxation of the lowest candidates by B3LYP-D4 in C-PCM water, in PySCF, 2 runs (28 atoms): 658 to 792 s each on 16 vCPUs (AMD EPYC, Intel Xeon).", "vibrations by B3LYP-D4 in C-PCM water, in PySCF, 3 runs (28 atoms): 1,032 to 1,115 s each on 32 vCPUs (AMD EPYC, Intel Xeon).", "search by a learned potential (OrbMol-v2) plus a model of solvation, 3 runs (11 to 17 atoms): 83 to 750 s each on 16 vCPUs (AMD EPYC).", "relaxation of the lowest candidates by B3LYP-D4 in C-PCM water, in PySCF, 4 runs (7 to 12 atoms): 51 to 158 s each on 4 vCPUs (AMD EPYC, Intel Xeon).", "vibrations by B3LYP-D4 in C-PCM water, in PySCF, 3 runs (7 to 11 atoms): 86 to 227 s each on 4 vCPUs (AMD EPYC).", "relaxation of the lowest candidates by B3LYP-D4 in C-PCM water, in PySCF (17 atoms): 199 s on 8 vCPUs (AMD EPYC).", "vibrations by B3LYP-D4 in C-PCM water, in PySCF, 2 runs (12 to 17 atoms): 108 to 281 s each on 16 vCPUs (AMD EPYC, Intel Xeon).", "search by a learned potential (OrbMol-v2) plus a model of solvation, 2 runs (7 to 8 atoms): 141 to 193 s each on 4 vCPUs (AMD EPYC).", "def2-TZVPD single points in PySCF, in four functionals in SMD water, and in ωB97M-V also in C-PCM and a vacuum, 3 runs (28 atoms): 697 to 1,329 s each on 8 vCPUs (AMD EPYC, Intel Xeon).", "ωB97M-V/def2-QZVPPD single point in SMD water, in PySCF, 3 runs (28 atoms): 243 to 364 s each on 32 vCPUs (AMD EPYC, Intel Xeon).", "def2-TZVPD single points in PySCF, in four functionals in SMD water, and in ωB97M-V also in C-PCM and a vacuum, 5 runs (7 to 17 atoms): 83 to 347 s each on 4 vCPUs (AMD EPYC).", "ωB97M-V/def2-QZVPPD single point in SMD water, in PySCF (11 atoms): 71 s on 4 vCPUs (Intel Xeon).", "ωB97M-V/def2-QZVPPD single point in SMD water, in PySCF (17 atoms): 125 s on 8 vCPUs (AMD EPYC)."]}